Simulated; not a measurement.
{"formula": "Pr7C3I10", "space_group": "P-1", "property": "Bader charges", "method": {"name": "r²SCAN+rVV10, with Bader's analysis of the density", "program": "our DFT code", "known_error": "In our tests on ten compounds of lanthanides with 4f in the core, our DFT code's charge on the lanthanide was 0.03 to 0.08 e higher than VASP's, and no other element's differed by more."}, "notes": ["Sites are numbered by element in the order of the structure's list, and are given only where an element's atoms differ by 0.05 e or more.", "A Bader charge is not an oxidation state: in a salt it's usually smaller, and in an alloy it also counts how the atoms share the space.", "Our own script averages the atoms' charges, and gives any maximum of the density on a bond between two like atoms of a non-metal or metalloid to those atoms.", "Electrons between the atoms, as in an electride, count as an atom's unless the density has a maximum there.", "The values leave out spin–orbit coupling.", "The remaining notes are on the crystal's structure and ground state.", "Pr is calculated as trivalent, with its 4f electrons held in the core, so their moment and levels are left out. Its PAW file is pslibrary's, regenerated with an added f projector that was set by agreement with VASP.", "The ground state's values with spin–orbit coupling are our DFT code's without it, plus the changes that VASP finds in r²SCAN, since our DFT code can't add it with our PAW files that hold 4f electrons in the core."], "values": {"mean_charges_e": {"Pr": 1.62, "C": -1.41, "I": -0.71}, "charges_of_unlike_sites_e": {"Pr1": 1.6, "Pr2": 1.62, "Pr3": 1.58, "Pr4": 1.65, "Pr5": 1.61, "Pr6": 1.6, "Pr7": 1.69, "I1": -0.7, "I2": -0.7, "I3": -0.74, "I4": -0.7, "I5": -0.74, "I6": -0.69, "I7": -0.71, "I8": -0.74, "I9": -0.7, "I10": -0.69}, "mean_basin_volumes_Å3": {"Pr": 22.2, "C": 16.2, "I": 47.0}}, "structure": {"cell": {"a": 9.664, "b": 11.674, "c": 13.862, "alpha": 79.68, "beta": 71.48, "gamma": 66.08}, "sites": [["Pr", "2i", 0.0376, 0.2931, 0.3099], ["Pr", "2i", 0.1192, 0.5747, 0.3625], ["Pr", "2i", 0.2435, 0.4522, 0.0794], ["Pr", "2i", 0.3309, 0.7454, 0.1022], ["Pr", "2i", 0.3661, 0.2218, 0.416], ["Pr", "2i", 0.4504, 0.6155, 0.823], ["Pr", "2i", 0.4527, 0.0774, 0.1647], ["C", "2i", 0.2545, 0.3888, 0.2765], ["C", "2i", 0.3312, 0.2749, 0.2304], ["C", "2i", 0.4618, 0.5571, 0.0228], ["I", "2i", -0.0028, 0.7238, 0.1705], ["I", "2i", 0.0653, 0.1495, 0.5227], ["I", "2i", 0.1051, 0.5782, 0.8776], ["I", "2i", 0.1409, 0.0232, 0.2244], ["I", "2i", 0.22, 0.4521, 0.5708], ["I", "2i", 0.2146, 0.8955, 0.9086], ["I", "2i", 0.3121, 0.7488, 0.6229], ["I", "2i", 0.3513, 0.1966, 0.9564], ["I", "2i", 0.4302, 0.6341, 0.3072], ["I", "2i", 0.4557, 0.0684, 0.6379]], "relaxed_in": "r²SCAN+rVV10", "starting_structure": "a calculated one from the Materials Project"}, "ground_state": {"method": "r²SCAN+rVV10", "program": "our DFT code", "energy_above_hull_meV_per_atom": 0, "magnetic_order_without_4f_moments": "none"}, "run_times": {"this_property": ["Our DFT code, r²SCAN+rVV10 single point with Bader charges (40 atoms, 75 k-points): 2.8 min on 16 vCPUs (AMD EPYC)."]}}